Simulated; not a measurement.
{"formula": "MgSnN2", "space_group": "Pna2_1", "property": "point defect", "of": {"defect": "interstitial N"}, "method": {"name": "HSE06 supercell at one k-point, with the atoms held where r²SCAN left them after a search in PBEsol, and corrected for its size", "program": "VASP 6.6.1, with our DFT code for the band gap and the permittivities, and pydefect 0.10.1 for the correction", "known_error": "This sort of defect wasn't checked systematically, but donors' levels deeper than 0.1 eV were 0.3 eV from measured ones on average, and anion vacancies' 0.5 eV."}, "notes": ["Charges from +3 to −3 were calculated, in a supercell of 64 atoms whose images lie 10.6 Å apart. There, at one mean-value k-point, away from Γ, VASP relaxed 25 defect structures with PBEsol, and then, with r²SCAN, the best at each charge that the defect held. A relaxation stops, often at its first step in the second functional, once it is predicted to gain under 4 meV more in the first or 8 meV in the second, and that gain is counted. One that runs out of steps may have up to 50 meV left. The size correction (after Kumagai and Oba) uses a static permittivity of 8.8 to 10.4 by axis.", "Each charge's spin was chosen at a k-point that splits degenerate levels, and in PBEsol unless another came close there, so a higher one may be the true one. Only its likeliest places were calculated, so a lower one may have been missed. Only the nearest neighbours are listed, so longer bonds may be left out.", "The remaining notes are on the crystal's structure and ground state.", "The gap in r²SCAN is typically 20 to 30% too narrow, by our tests."], "caution": "Some of these results are doubtful; see the notes after them.", "values": {"host_band_gap_eV": 2.27, "stable_charges": [2, 1, 0], "transition_levels": [{"charges": "+2/+1", "above_valence_band_eV": 0.57, "below_conduction_band_eV": 1.7}, {"charges": "+1/0", "above_valence_band_eV": 1.67, "below_conduction_band_eV": 0.6}]}, "structure": {"cell": {"a": 5.913, "b": 6.878, "c": 5.477}, "sites": [["Mg", "4a", 0.0831, 0.1246, 0], ["Sn", "4a", 0.0834, 0.6257, 0.0029], ["N", "4a", 0.0788, 0.6221, 0.382], ["N", "4a", 0.0852, 0.1276, 0.3843]], "relaxed_in": "r²SCAN", "starting_structure": "a calculated one from the Materials Project"}, "ground_state": {"method": "r²SCAN", "program": "our DFT code", "energy_above_hull_meV_per_atom": 0, "magnetic_order": "none"}, "notes_on_the_results": {"notes": ["VASP then ran HSE06 on five of the defect's structures and on the perfect cell, with the atoms held. Those are the states that were stable in r²SCAN or might become so, and the hybrid hasn't tested any other charge. The valence-band top is the perfect cell's highest level, moved by r²SCAN's step from its k-point to the true top, and the gap of 2.3 eV is HSE06's by our DFT code. These values leave out spin–orbit coupling, which hardly changes the ground state's gap.", "As the Fermi level rises through the gap, the defect's charge goes from +2 to +1, then 0. (+2/+1) lies 0.57 eV above the valence-band top and 1.70 eV below the conduction-band bottom. (+1/0) lies 1.67 eV above the valence-band top and 0.60 eV below the conduction-band bottom. No negative state was found to be stable in the gap (though the crossing (0/−1) lies only 0.36 eV inside the conduction band).", "Counting from the valence-band top, the study from r²SCAN's energies, in the same gap, has (+3/+2) at 0.04 eV; (+2/+1) at 0.61 eV; (+1/0) at 1.64 eV.", "At a charge of 0, with one unpaired electron and 89% of the atoms' spin on two N, it has 1 N at 1.37 Å, and one N atom has moved 0.8 Å away from it. At a charge of +1, with two unpaired electrons and 78% of the atoms' spin on two N, it has 1 N at 1.27 Å. At a charge of +2, with one unpaired electron and 54% of the atoms' spin on one N, it has 1 N at 1.19 Å.", "At a charge of +3, HSE06 leaves a force of 2.5 eV/Å, net of any in the perfect cell, on an atom of a localised state that misses being stable by 0.11 eV, so that state might gain up to some tenths of an eV by relaxing."]}, "run_times": {"this_property": ["Our DFT code, r²SCAN single point (16 atoms, 48 k-points): 25 s on 4 vCPUs (AMD EPYC 7R43).", "Our DFT code, HSE06 single point (16 atoms, 54 k-points): 64 s on 16 vCPUs (Intel Xeon).", "Our DFT code, r²SCAN single point with band energies (16 atoms, 108 k-points, bands at 4 k-points): 27 s on 4 vCPUs (Intel Xeon Platinum 8488C).", "Our DFT code, r²SCAN DFPT Γ-point phonons, permittivity and Born charges with their ground state (16 atoms, 72 k-points, 294-point k-mesh for the density and further k-points of its own for the field's response): 64 s on 16 vCPUs (AMD EPYC).", "pydefect, finite-size charge corrections, 33 runs: 2 to 3 s each on 4 vCPUs, summing to 78 s.", "Its runs, timed or not, include those on the perfect crystal, and the semilocal search for the defect's structures."]}}